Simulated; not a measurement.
{"formula": "Dy2CuGe4O12", "space_group": "P-1", "property": "infrared spectrum", "method": {"name": "r²SCAN, from the harmonic vibrations at Γ and the Born charges, with those charges from Berry phases, and with the electronic permittivity in HSE06", "program": "our DFT code", "known_error": "In our tests of r²SCAN on 200 measured infrared and Raman lines of 41 crystals, half of the frequencies were within 1.6% and nine in ten within 7%, soft ones worst, but no intensity was compared with a measurement; none of those tests used our PAW files with 4f in the core or was on a magnet."}, "notes": ["In our tests HSE06's electronic permittivity was 5% below the measured one in MnO, and 7 to 25% below PBEsol+U's in four oxides.", "By symmetry, the optical modes are 27Ag, seen in Raman spectra alone; and 27Au, seen in infrared spectra alone.", "Only a few kinds of bond are examined in naming a mode's motion, so it may also stretch others.", "The lines are at their harmonic, transverse frequencies. Stability away from Γ wasn't calculated. Intensities are areas, averaged over directions and for a mole of the formula as it's written. A relative one has the largest as 100, and is null where symmetry forbids the line. Only the main shares of the kinetic energy are given.", "The remaining notes are on the crystal's structure and ground state.", "Dy is calculated as trivalent, with its 4f electrons held in the core, so their moment and levels are left out. Its PAW file is pslibrary's, regenerated with an added f projector that was set by agreement with VASP.", "r²SCAN can choose the wrong magnetic order, or give one to a crystal that really has none."], "caution": "Some of these results are doubtful; see the notes after them.", "structure": {"cell": {"a": 4.921, "b": 7.199, "c": 7.908, "alpha": 66.46, "beta": 87.18, "gamma": 77.35}, "sites": [["Dy", "2i", 0.0476, 0.7686, 0.4532], ["Cu", "1a", 0, 0, 0], ["Ge", "2i", 0.4203, 0.3826, 0.7951], ["Ge", "2i", 0.461, 0.1665, 0.2229], ["O", "2i", 0.218, 0.4222, 0.6062], ["O", "2i", 0.228, 0.0651, 0.3885], ["O", "2i", 0.2476, 0.0076, 0.7977], ["O", "2i", 0.2525, 0.7736, 0.1918], ["O", "2i", 0.2664, 0.3046, 0.0103], ["O", "2i", 0.4134, 0.6556, 0.7137]], "relaxed_in": "r²SCAN", "starting_structure": "a measured one from the Crystallography Open Database"}, "values": {"infrared_active_lines": 27, "strongest_line_cm-1": 759, "its_intensity_km_per_mol": 2070, "total_intensity_km_per_mol": 12093, "highest_polar_longitudinal_frequency_cm-1": 905, "lines": [{"frequency_cm-1": 76, "symmetry": "Ag", "relative_intensity": null, "raman_active": true, "kinetic_energy": "Dy 45%, Ge 33%, O 22%"}, {"frequency_cm-1": 87, "symmetry": "Au", "relative_intensity": 0, "raman_active": false, "kinetic_energy": "Cu 61%, O 31%"}, {"frequency_cm-1": 106, "symmetry": "Ag", "relative_intensity": null, "raman_active": true, "kinetic_energy": "O 59%, Ge 21%, Dy 20%", "motion": "bends Ge₄O₁₂ groups"}, {"frequency_cm-1": 112, "symmetry": "Ag", "relative_intensity": null, "raman_active": true, "kinetic_energy": "Dy 55%, O 35%"}, {"frequency_cm-1": 124, "symmetry": "Ag", "relative_intensity": null, "raman_active": true, "kinetic_energy": "O 52%, Dy 25%, Ge 23%", "motion": "bends Ge₄O₁₂ groups"}, {"frequency_cm-1": 129, "symmetry": "Au", "relative_intensity": 2, "raman_active": false, "kinetic_energy": "Dy 43%, Ge 27%, O 26%"}, {"frequency_cm-1": 130, "symmetry": "Ag", "relative_intensity": null, "raman_active": true, "kinetic_energy": "Ge 43%, Dy 35%, O 22%"}, {"frequency_cm-1": 137, "symmetry": "Au", "relative_intensity": 1, "raman_active": false, "kinetic_energy": "O 47%, Ge 23%, Cu 18%", "motion": "bends Ge₄O₁₂ groups"}, {"frequency_cm-1": 148, "symmetry": "Au", "relative_intensity": 3, "raman_active": false, "kinetic_energy": "Dy 51%, Cu 20%"}, {"frequency_cm-1": 151, "symmetry": "Ag", "relative_intensity": null, "raman_active": true, "kinetic_energy": "Ge 55%, O 26%, Dy 20%"}, {"frequency_cm-1": 165, "symmetry": "Ag", "relative_intensity": null, "raman_active": true, "kinetic_energy": "Dy 37%, O 32%, Ge 31%"}, {"frequency_cm-1": 183, "symmetry": "Au", "relative_intensity": 14, "raman_active": false, "kinetic_energy": "O 54%, Cu 19%"}, {"frequency_cm-1": 196, "symmetry": "Ag", "relative_intensity": null, "raman_active": true, "kinetic_energy": "O 47%, Ge 35%, Dy 18%"}, {"frequency_cm-1": 198, "symmetry": "Au", "relative_intensity": 4, "raman_active": false, "kinetic_energy": "O 31%, Dy 30%, Ge 22%"}, {"frequency_cm-1": 213, "symmetry": "Au", "relative_intensity": 4, "raman_active": false, "kinetic_energy": "O 59%, Ge 29%", "motion": "bends Ge₄O₁₂ groups"}, {"frequency_cm-1": 220, "symmetry": "Ag", "relative_intensity": null, "raman_active": true, "kinetic_energy": "O 64%, Dy 20%, Ge 16%", "motion": "bends Ge₄O₁₂ groups"}, {"frequency_cm-1": 226, "symmetry": "Au", "relative_intensity": 14, "raman_active": false, "kinetic_energy": "O 52%, Cu 33%", "motion": "bends Ge₄O₁₂ groups"}, {"frequency_cm-1": 231, "symmetry": "Au", "relative_intensity": 15, "raman_active": false, "kinetic_energy": "O 71%, Ge 25%", "motion": "bends Ge₄O₁₂ groups"}, {"frequency_cm-1": 235, "symmetry": "Ag", "relative_intensity": null, "raman_active": true, "kinetic_energy": "O 68%, Ge 27%", "motion": "bends Ge₄O₁₂ groups"}, {"frequency_cm-1": 246, "symmetry": "Au", "relative_intensity": 7, "raman_active": false, "kinetic_energy": "O 53%, Ge 24%", "motion": "bends Ge₄O₁₂ groups"}, {"frequency_cm-1": 259, "symmetry": "Au", "relative_intensity": 15, "raman_active": false, "kinetic_energy": "O 72%, Ge 19%", "motion": "bends Ge₄O₁₂ groups"}, {"frequency_cm-1": 265, "symmetry": "Ag", "relative_intensity": null, "raman_active": true, "kinetic_energy": "O 62%, Ge 33%", "motion": "bends Ge₄O₁₂ groups"}, {"frequency_cm-1": 271, "symmetry": "Ag", "relative_intensity": null, "raman_active": true, "kinetic_energy": "Ge 58%, O 38%", "motion": "bends Ge₄O₁₂ groups"}, {"frequency_cm-1": 273, "symmetry": "Au", "relative_intensity": 3, "raman_active": false, "kinetic_energy": "Ge 50%, O 34%", "motion": "bends Ge₄O₁₂ groups"}, {"frequency_cm-1": 284, "symmetry": "Au", "relative_intensity": 8, "raman_active": false, "kinetic_energy": "O 54%, Ge 31%", "motion": "bends Ge₄O₁₂ groups"}, {"frequency_cm-1": 298, "symmetry": "Ag", "relative_intensity": null, "raman_active": true, "kinetic_energy": "O 64%, Ge 35%", "motion": "bends Ge₄O₁₂ groups"}, {"frequency_cm-1": 308, "symmetry": "Ag", "relative_intensity": null, "raman_active": true, "kinetic_energy": "O 84%", "motion": "bends Ge₄O₁₂ groups"}, {"frequency_cm-1": 314, "symmetry": "Au", "relative_intensity": 6, "raman_active": false, "kinetic_energy": "O 55%, Ge 27%", "motion": "bends Ge₄O₁₂ groups"}, {"frequency_cm-1": 327, "symmetry": "Au", "relative_intensity": 4, "raman_active": false, "kinetic_energy": "O 48%, Ge 38%", "motion": "bends Ge₄O₁₂ groups"}, {"frequency_cm-1": 358, "symmetry": "Ag", "relative_intensity": null, "raman_active": true, "kinetic_energy": "O 70%, Ge 29%", "motion": "bends Ge₄O₁₂ groups"}, {"frequency_cm-1": 390, "symmetry": "Au", "relative_intensity": 16, "raman_active": false, "kinetic_energy": "O 86%", "motion": "bends Ge₄O₁₂ groups"}, {"frequency_cm-1": 397, "symmetry": "Ag", "relative_intensity": null, "raman_active": true, "kinetic_energy": "O 89%", "motion": "bends Ge₄O₁₂ groups"}, {"frequency_cm-1": 406, "symmetry": "Ag", "relative_intensity": null, "raman_active": true, "kinetic_energy": "O 83%, Ge 15%", "motion": "bends Ge₄O₁₂ groups"}, {"frequency_cm-1": 416, "symmetry": "Au", "relative_intensity": 56, "raman_active": false, "kinetic_energy": "O 81%, Ge 15%", "motion": "bends Ge₄O₁₂ groups"}, {"frequency_cm-1": 430, "symmetry": "Ag", "relative_intensity": null, "raman_active": true, "kinetic_energy": "O 95%", "motion": "bends Ge₄O₁₂ groups"}, {"frequency_cm-1": 450, "symmetry": "Au", "relative_intensity": 73, "raman_active": false, "kinetic_energy": "O 77%"}, {"frequency_cm-1": 485, "symmetry": "Ag", "relative_intensity": null, "raman_active": true, "kinetic_energy": "O 91%", "motion": "bends Ge₄O₁₂ groups"}, {"frequency_cm-1": 490, "symmetry": "Au", "relative_intensity": 12, "raman_active": false, "kinetic_energy": "O 89%", "motion": "bends Ge₄O₁₂ groups"}, {"frequency_cm-1": 543, "symmetry": "Ag", "relative_intensity": null, "raman_active": true, "kinetic_energy": "O 93%", "motion": "bends Ge₄O₁₂ groups"}, {"frequency_cm-1": 545, "symmetry": "Au", "relative_intensity": 21, "raman_active": false, "kinetic_energy": "O 77%, Ge 22%", "motion": "stretches Ge–O"}, {"frequency_cm-1": 559, "symmetry": "Au", "relative_intensity": 5, "raman_active": false, "kinetic_energy": "O 89%", "motion": "bends Ge₄O₁₂ groups"}, {"frequency_cm-1": 563, "symmetry": "Ag", "relative_intensity": null, "raman_active": true, "kinetic_energy": "O 68%, Ge 32%", "motion": "stretches Ge–O"}, {"frequency_cm-1": 735, "symmetry": "Au", "relative_intensity": 77, "raman_active": false, "kinetic_energy": "O 86%", "motion": "stretches Ge–O"}, {"frequency_cm-1": 745, "symmetry": "Ag", "relative_intensity": null, "raman_active": true, "kinetic_energy": "O 89%", "motion": "stretches Ge–O"}, {"frequency_cm-1": 759, "symmetry": "Au", "relative_intensity": 100, "raman_active": false, "kinetic_energy": "O 85%", "motion": "stretches Ge–O"}, {"frequency_cm-1": 771, "symmetry": "Au", "relative_intensity": 83, "raman_active": false, "kinetic_energy": "O 86%", "motion": "stretches Ge–O"}, {"frequency_cm-1": 773, "symmetry": "Ag", "relative_intensity": null, "raman_active": true, "kinetic_energy": "O 85%, Ge 15%", "motion": "stretches Ge–O antisymmetrically"}, {"frequency_cm-1": 792, "symmetry": "Ag", "relative_intensity": null, "raman_active": true, "kinetic_energy": "O 90%", "motion": "stretches Ge–O antisymmetrically"}, {"frequency_cm-1": 804, "symmetry": "Au", "relative_intensity": 2, "raman_active": false, "kinetic_energy": "O 88%", "motion": "stretches Ge–O"}, {"frequency_cm-1": 831, "symmetry": "Ag", "relative_intensity": null, "raman_active": true, "kinetic_energy": "O 87%", "motion": "stretches Ge–O antisymmetrically"}, {"frequency_cm-1": 847, "symmetry": "Ag", "relative_intensity": null, "raman_active": true, "kinetic_energy": "O 90%", "motion": "stretches Ge–O"}, {"frequency_cm-1": 857, "symmetry": "Au", "relative_intensity": 21, "raman_active": false, "kinetic_energy": "O 94%", "motion": "stretches Ge–O"}, {"frequency_cm-1": 879, "symmetry": "Au", "relative_intensity": 14, "raman_active": false, "kinetic_energy": "O 95%", "motion": "stretches Ge–O"}, {"frequency_cm-1": 885, "symmetry": "Ag", "relative_intensity": null, "raman_active": true, "kinetic_energy": "O 97%", "motion": "stretches Ge–O"}]}, "ground_state": {"method": "r²SCAN", "program": "our DFT code", "energy_above_hull_meV_per_atom": 24, "magnetic_order_without_4f_moments": "ferromagnetic", "kind_of_order_is_decided_in_this_method": false}, "notes_on_the_results": {"notes": ["The second strongest line, at 771 cm⁻¹, is 83% as strong as the strongest, so a small error could make them change places.", "The Born charges, as means over directions and each element's atoms, are 3.87 for Dy, 1.92 for Cu, 3.45 for Ge and −1.95 for O. A line's dipole needn't follow from the mean Born charges, since their principal values run from 1.17 to 2.40 for Cu and from −3.13 to −1.09 for O.", "The remaining notes are on the crystal's structure and ground state.", "The magnetic order is undecided, since the lowest states are too close to rank with confidence.", "The gap depends on the order: in r²SCAN and on the same k-points, another state, with opposed spins and no net moment, has a gap that is 0.08 eV wider.", "Without a U, the gap in r²SCAN of a compound with moments on an open d shell can be several times too narrow."]}, "run_times": {"this_property": ["Our DFT code, r²SCAN finite-difference Γ-point phonons with their ground state (19 atoms, 72 k-points, spin-polarised): 29 min on 16 vCPUs (Intel Xeon).", "Our DFT code, r²SCAN single point with Berry-phase polarisation, 58 runs (19 atoms, 96 k-points, spin-polarised): 19 to 84 s each on 16 vCPUs, summing to 45 min.", "Our DFT code, HSE06 single point (19 atoms, 24 k-points, spin-polarised): 4.2 min on 16 vCPUs (Intel Xeon).", "Our DFT code, HSE06 DFPT permittivity and Born charges with their ground state (19 atoms, 24 k-points, spin-polarised): 19 min on 32 vCPUs (Intel Xeon).", "Together these used 31 vCPU-hours."]}}